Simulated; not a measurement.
{"material": "amorphous SiO₂/largely crystalline HfO₂ with an oxide layer of 75% Ta and 25% Mg", "family": "dipole layers between amorphous silica and largely crystalline hafnia", "design": {"dopant": "Mg", "codopant": "Ta", "share": 75}, "added_cations_1e14_per_cm2": {"Mg": 1.81, "Ta": 5.44}, "method": "Learned potentials made this structure. NEP89 quenched the two films, and PET-MAD relaxed them, and then, with every mass set to 25 u, melted the middle of the stack at 5000 K, held it at 3200 K for 4.5 ps, cooled it to 1400 K in 9 ps and then to 100 K, and relaxed it. r²SCAN at 500 eV (PAW, Γ point, dipole correction) then relaxed it for up to 12 steps, towards 0.12 eV/Å. Atoms tagged 0 stayed where the potentials put them, and those tagged 2 moved as one body. The undoped stacks' and crystalline oxides' values were calculated beforehand in the DFT code, with the same PAW files. A threshold shift is the vacuum step of a blank, which is the same stack with a layer of HfO₂, less this stack's.", "check_against_measurements": "This method missed its check: for six elements, differences between mean shifts were 0.32 V off, where 0.25 was allowed and predicting no change gives 0.44. That supports a large change's direction, and not its size. The other quantities are unchecked.", "limits": "There is no silicon channel, gate metal or fixed charge, and the layer was put at the interface by hand. The potentials have no explicit long-range electrostatics. PET-MAD's energies favour large dipoles more than r²SCAN's do, so it probably exaggerates differences between layers. The slab's free faces can set its gap. The melt's height is fixed by an assumed volume for each oxide, which the added thickness mostly repeats.", "note": "This is one small glass. Its step scatters from glass to glass by 0.6 to 1.2 V, depending on the layer, so only the mean of many is a prediction. A state's shares are as the DFT code divides it among the atoms, and another division would give other shares.", "zero_of_the_shifts": "The blank only adds HfO₂ to HfO₂, which should shift nothing, yet its vacuum step lies 0.26 ± 0.05 V from that of the stack with no layer, for an unknown cause. So the zero of these shifts is unsure by about that much, and those from the blank were mostly more negative than the measured ones. This layer's mean shift is negative from the blank and positive from the stack with no layer, so the calculation doesn't show which way it moves a threshold.", "threshold_shift_of_all_cells_V": {"mean": -0.148, "standard_error": 0.067, "cells": 127, "mean_from_the_stack_with_no_layer": 0.116}, "r2SCAN": {"vacuum_step_hafnia_less_silica_eV": -1.085, "slab_gap_eV": 3.93, "highest_filled_state_shares": {"O": 0.95, "Si": 0.0, "Hf": 0.03, "Ta": 0.02, "Mg": 0.0}, "lowest_empty_state_shares": {"O": 0.34, "Si": 0.0, "Hf": 0.06, "Ta": 0.6, "Mg": 0.0}, "threshold_shift_V": -0.821, "largest_force_left_eV_per_angstrom": 0.119, "dopants": {"Mg": {"effective_coordination_number": 3.84, "oxygen_bond_angstrom": 1.987, "share_of_its_oxygens_on_Si": 0.0, "share_of_its_oxygens_on_Hf": 0.5}, "Ta": {"effective_coordination_number": 4.8, "oxygen_bond_angstrom": 1.922, "share_of_its_oxygens_on_Si": 0.09, "share_of_its_oxygens_on_Hf": 0.52}}, "Si_O_Si_bridges": 47, "oxygens_on_one_Si": 2, "O_O_bonds": 0}, "structure_from_the_learned_potentials": {"cell_angstrom": [10.5, 10.5, 30.0], "elements": "O O O O O Si O Si O O O O Si O Si O Si O Si O O O O Si O Si Si Si O Si O O O Si O Si Si O Si Si O O Si O O Si O Si O O O O O O O Si Si O O O O Si O O O O O O Si O O Si O Hf O O O O Hf Hf O O Hf O O Hf O O Hf O Hf O O O O O Hf O Hf O O O O O O O Hf O O O Hf Hf Hf O O Hf O Hf Hf O O O Hf Hf Hf O O O O O O Hf Hf Hf O O Hf O O O O O O Hf O Ta O O O Ta Ta O O O O Ta O O Mg O O O Ta Mg O O O Ta O", "tags": "0001011101010110011000000001011011100000001011011100110001011111101111011222212112112211212122221211222212212112211212122211112221121112111112121111111111111111111111111", "positions_angstrom": [[1.98, 3.914, 8.201], [7.871, 2.614, 8.319], [5.545, 5.747, 6.823], [4.755, 7.733, 10.292], [4.013, 0.08, 6.243], [1.288, 1.538, 12.084], [2.983, 4.589, 10.671], [1.61, 4.562, 11.528], [9.98, 6.447, 5.442], [8.423, 2.4, 12.949], [4.756, 4.007, 8.591], [5.547, 0.989, 12.186], [0.583, 4.335, 8.931], [6.65, 9.566, 10.427], [4.0, 8.57, 11.454], [0.914, 9.46, 9.181], [7.845, 2.907, 6.704], [1.093, 3.139, 12.095], [2.091, 10.442, 9.742], [8.814, 4.104, 6.183], [8.344, 1.584, 5.869], [6.611, 7.559, 8.5], [1.002, 4.284, 5.788], [5.262, 9.753, 6.859], [1.362, 9.98, 6.667], [8.335, 0.04, 6.391], [10.143, 5.045, 6.282], [8.892, 1.045, 12.206], [5.351, 8.254, 6.236], [5.305, 4.515, 12.575], [10.453, 0.806, 12.708], [2.798, 0.661, 8.495], [9.196, 4.97, 13.134], [6.348, 10.097, 11.948], [2.775, 1.21, 12.717], [9.176, 7.733, 6.08], [5.084, 4.227, 7.021], [10.095, 8.07, 7.377], [2.203, 3.553, 6.613], [0.196, 9.522, 7.732], [6.27, 3.27, 6.453], [4.989, 9.603, 8.446], [4.19, 1.858, 12.159], [9.394, 0.018, 7.646], [8.801, 1.301, 10.585], [4.291, 3.832, 10.1], [2.123, 1.965, 6.308], [3.064, 6.447, 13.21], [7.843, 10.339, 12.575], [5.469, 4.52, 10.964], [6.756, 10.362, 6.73], [8.835, 9.25, 5.462], [2.91, 7.688, 12.197], [5.193, 9.05, 12.48], [10.26, 2.956, 9.104], [2.582, 0.539, 6.896], [6.294, 7.138, 6.953], [3.184, 9.76, 10.719], [7.734, 7.048, 6.272], [4.532, 5.802, 13.15], [8.318, 3.826, 10.765], [8.213, 3.916, 12.402], [6.818, 4.442, 13.045], [1.84, 5.462, 12.841], [1.325, 1.075, 10.56], [10.331, 5.324, 7.884], [4.059, 2.29, 10.581], [0.602, 5.08, 10.371], [8.774, 2.665, 9.684], [4.44, 3.21, 13.024], [3.7, 4.014, 6.205], [5.806, 8.607, 9.421], [10.492, 10.314, 18.763], [1.864, 7.354, 23.031], [5.362, 0.671, 24.558], [0.114, 0.985, 22.732], [5.361, 3.478, 24.496], [5.331, 3.984, 16.9], [8.865, 2.104, 23.026], [8.812, 1.11, 19.291], [8.86, 10.119, 20.724], [1.862, 0.672, 24.554], [3.696, 3.702, 20.408], [1.615, 6.704, 17.174], [5.366, 8.731, 24.504], [5.365, 7.355, 23.035], [8.819, 7.594, 20.864], [8.615, 9.135, 16.499], [3.615, 10.02, 24.13], [5.811, 9.189, 16.795], [0.116, 10.022, 24.128], [1.945, 10.05, 20.409], [3.614, 0.986, 22.738], [8.865, 5.919, 24.556], [5.36, 5.918, 24.558], [7.118, 8.763, 22.553], [0.062, 8.939, 20.412], [0.114, 6.238, 22.736], [7.155, 8.912, 20.382], [5.478, 4.935, 20.326], [1.863, 5.918, 24.552], [3.614, 6.238, 22.736], [1.86, 3.478, 24.491], [7.114, 6.239, 22.743], [1.86, 7.573, 20.887], [3.608, 3.508, 22.541], [0.112, 4.767, 24.12], [5.388, 7.637, 20.854], [0.114, 8.758, 22.55], [7.22, 7.499, 18.877], [0.124, 3.776, 20.502], [3.61, 4.768, 24.122], [5.363, 2.104, 23.029], [8.876, 2.348, 20.924], [3.662, 1.799, 15.685], [7.115, 10.021, 24.134], [5.304, 2.502, 20.962], [1.863, 2.103, 23.022], [8.909, 6.239, 19.059], [1.867, 8.729, 24.5], [8.863, 3.48, 24.495], [0.109, 3.509, 22.538], [1.869, 6.31, 19.171], [0.287, 3.301, 17.143], [5.195, 6.392, 18.861], [8.736, 6.407, 16.978], [7.112, 3.512, 22.543], [7.114, 0.989, 22.745], [8.866, 8.73, 24.508], [8.887, 4.883, 20.604], [1.182, 1.405, 17.003], [7.112, 4.769, 24.127], [1.828, 1.054, 19.086], [3.645, 8.892, 20.46], [7.517, 6.991, 14.836], [8.869, 0.672, 24.555], [7.057, 3.682, 20.461], [1.963, 2.282, 20.842], [0.143, 2.339, 19.093], [7.667, 4.166, 15.666], [3.5, 0.006, 17.996], [3.623, 8.762, 22.548], [1.261, 9.396, 15.869], [8.865, 7.358, 23.036], [5.248, 10.013, 19.927], [3.68, 3.132, 16.905], [6.049, 1.526, 16.952], [10.184, 4.371, 15.651], [3.545, 5.1, 18.772], [7.342, 7.758, 16.541], [7.134, 3.22, 17.192], [7.115, 2.271, 19.064], [10.301, 6.946, 14.755], [5.767, 6.628, 17.04], [2.116, 4.028, 16.577], [5.522, 0.041, 17.956], [2.841, 7.063, 14.675], [7.468, 4.639, 18.499], [10.173, 10.28, 16.767], [0.145, 4.861, 18.628], [8.898, 2.186, 17.208], [3.386, 2.476, 18.708], [8.878, 5.546, 14.964], [2.605, 0.294, 16.188], [0.059, 7.466, 19.056], [7.351, 10.228, 18.739], [3.554, 7.632, 18.923], [1.298, 7.535, 15.628], [1.849, 4.853, 20.644]]}, "structure_after_r2SCAN": {"cell_angstrom": [10.5, 10.5, 30.0], "elements": "O O O O O Si O Si O O O O Si O Si O Si O Si O O O O Si O Si Si Si O Si O O O Si O Si Si O Si Si O O Si O O Si O Si O O O O O O O Si Si O O O O Si O O O O O O Si O O Si O Hf O O O O Hf Hf O O Hf O O Hf O O Hf O Hf O O O O O Hf O Hf O O O O O O O Hf O O O Hf Hf Hf O O Hf O Hf Hf O O O Hf Hf Hf O O O O O O Hf Hf Hf O O Hf O O O O O O Hf O Ta O O O Ta Ta O O O O Ta O O Mg O O O Ta Mg O O O Ta O", "tags": "0001011101010110011000000001011011100000001011011100110001011111101111011222212112112211212122221211222212212112211212122211112221121112111112121111111111111111111111111", "positions_angstrom": [[1.98, 3.914, 8.201], [7.871, 2.614, 8.319], [5.545, 5.747, 6.823], [4.743, 7.739, 10.313], [4.013, 0.08, 6.243], [1.338, 1.541, 12.076], [3.065, 4.595, 10.679], [1.685, 4.565, 11.52], [9.98, 6.447, 5.442], [8.417, 2.308, 12.984], [4.756, 4.007, 8.591], [5.612, 0.989, 12.146], [0.583, 4.335, 8.931], [6.667, 9.548, 10.407], [4.015, 8.578, 11.497], [0.914, 9.46, 9.181], [7.845, 2.907, 6.704], [1.158, 3.144, 12.086], [2.098, 10.434, 9.744], [8.814, 4.104, 6.183], [8.344, 1.584, 5.869], [6.611, 7.559, 8.5], [1.002, 4.284, 5.788], [5.262, 9.753, 6.859], [1.362, 9.98, 6.667], [8.335, 0.04, 6.391], [10.143, 5.045, 6.282], [8.926, 1.001, 12.192], [5.351, 8.254, 6.236], [5.416, 4.472, 12.56], [10.496, 0.801, 12.672], [2.798, 0.661, 8.495], [9.334, 4.746, 13.414], [6.394, 10.087, 11.925], [2.824, 1.208, 12.713], [9.176, 7.733, 6.08], [5.084, 4.227, 7.021], [10.095, 8.07, 7.377], [2.203, 3.553, 6.613], [0.196, 9.522, 7.732], [6.27, 3.27, 6.453], [4.989, 9.603, 8.446], [4.242, 1.845, 12.156], [9.394, 0.018, 7.646], [8.796, 1.29, 10.576], [4.346, 3.801, 10.107], [2.123, 1.965, 6.308], [3.172, 6.407, 13.247], [7.894, 10.276, 12.548], [5.581, 4.407, 10.951], [6.756, 10.362, 6.73], [8.835, 9.25, 5.462], [2.978, 7.732, 12.351], [5.234, 9.068, 12.484], [10.26, 2.956, 9.104], [2.582, 0.539, 6.896], [6.294, 7.138, 6.953], [3.164, 9.732, 10.738], [7.734, 7.048, 6.272], [4.636, 5.79, 13.039], [8.438, 3.819, 10.865], [8.312, 3.857, 12.52], [6.912, 4.441, 13.088], [1.93, 5.462, 12.832], [1.361, 1.095, 10.547], [10.331, 5.324, 7.884], [4.077, 2.264, 10.579], [0.666, 5.08, 10.368], [8.78, 2.676, 9.707], [4.529, 3.184, 13.031], [3.7, 4.014, 6.205], [5.795, 8.597, 9.424], [10.86, 10.02, 19.155], [2.25, 7.046, 23.411], [5.748, 0.363, 24.938], [0.5, 0.677, 23.112], [5.747, 3.17, 24.876], [5.64, 3.781, 17.137], [9.251, 1.796, 23.406], [9.185, 0.835, 19.677], [9.238, 9.827, 21.093], [2.248, 0.364, 24.934], [4.072, 3.378, 20.783], [2.065, 6.355, 17.48], [5.752, 8.424, 24.885], [5.751, 7.047, 23.415], [9.215, 7.304, 21.228], [8.99, 8.842, 16.935], [4.001, 9.712, 24.51], [6.224, 8.997, 17.113], [0.502, 9.714, 24.508], [2.339, 9.736, 20.746], [4.0, 0.678, 23.118], [9.25, 5.611, 24.936], [5.745, 5.61, 24.938], [7.504, 8.455, 22.933], [0.445, 8.631, 20.781], [0.5, 5.93, 23.116], [7.53, 8.639, 20.756], [5.811, 4.643, 20.825], [2.248, 5.61, 24.932], [4.0, 5.93, 23.116], [2.246, 3.171, 24.871], [7.499, 5.931, 23.123], [2.243, 7.252, 21.254], [3.993, 3.2, 22.921], [0.497, 4.46, 24.501], [5.788, 7.334, 21.232], [0.5, 8.451, 22.93], [7.624, 7.263, 19.246], [0.494, 3.47, 20.862], [3.996, 4.46, 24.502], [5.749, 1.796, 23.409], [9.274, 2.046, 21.315], [3.984, 1.491, 15.963], [7.501, 9.713, 24.514], [5.688, 2.173, 21.325], [2.249, 1.795, 23.402], [9.3, 5.972, 19.404], [2.253, 8.422, 24.88], [9.249, 3.172, 24.875], [0.495, 3.201, 22.918], [2.28, 5.986, 19.493], [0.627, 3.014, 17.463], [5.62, 6.058, 19.262], [9.061, 6.089, 17.34], [7.498, 3.204, 22.923], [7.5, 0.681, 23.125], [9.252, 8.423, 24.888], [9.244, 4.584, 20.919], [1.484, 1.075, 17.341], [7.498, 4.461, 24.507], [2.192, 0.751, 19.443], [4.0, 8.53, 20.852], [7.872, 6.738, 15.196], [9.255, 0.364, 24.936], [7.413, 3.43, 20.871], [2.324, 1.968, 21.214], [0.518, 2.05, 19.44], [7.976, 3.907, 16.001], [3.821, -0.296, 18.302], [4.009, 8.454, 22.928], [1.617, 9.059, 16.225], [9.251, 7.05, 23.416], [5.564, 9.676, 20.27], [4.08, 2.773, 17.244], [6.231, 1.38, 17.479], [10.543, 4.07, 15.935], [3.973, 4.77, 19.156], [7.692, 7.482, 16.905], [7.425, 3.024, 17.592], [7.561, 2.087, 19.438], [10.622, 6.641, 15.142], [6.107, 6.434, 17.427], [2.501, 3.67, 16.992], [5.828, -0.246, 18.344], [3.068, 6.835, 14.789], [7.606, 4.486, 18.888], [10.573, 9.922, 17.168], [0.487, 4.56, 18.964], [9.203, 2.037, 17.562], [3.762, 2.156, 19.076], [9.189, 5.236, 15.292], [2.925, -0.005, 16.503], [0.466, 7.17, 19.4], [7.663, 10.028, 19.156], [3.957, 7.29, 19.302], [1.652, 7.205, 15.955], [2.217, 4.542, 20.974]]}, "run_times": ["melt and quench of 2 cells with the learned potential PET-MAD, 64 runs (169 atoms): 2,224 to 4,476 s each on 4 vCPUs (AMD EPYC, Intel Xeon).", "r²SCAN relaxation, 128 runs (169 atoms): 119 to 1,225 s each on 16 vCPUs (AMD EPYC, Intel Xeon).", "HSE06 single point, 4 runs (169 atoms): 440 to 830 s each on 16 vCPUs (AMD EPYC, Intel Xeon)."]}